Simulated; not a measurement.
{"material": "amorphous C₆₀Si₄₀ at 2.815 g/cm³", "nominal_atomic_percent": {"C": 60.0, "Si": 40.0}, "how_its_cells_were_made": "Learned potentials (NEPs) cooled 6 melts of about 100 atoms (starting temperature 4000 to 4300 K) at 9.1 to 570 K/ps, at the stated density. Of several coolings of each, the amorphous one of lowest energy was annealed by the learned potential PET-MAD. The amorphous ones were 6 from the NEP fitted to PBEsol. VASP, in r²SCAN+rVV10 without spin, then relaxed each glass's atoms at 0 K. Springs hindered gas molecules from forming while it was hot. The density is an input. So fast a quench leaves far more dangling bonds than a real film has, and the composition may really crystallise or unmix.", "cell": "Number 5 of 6. One cell's values scatter about the glass's.", "atoms_in_the_cell": {"C": 60, "Si": 40}, "structure": {"method": "A learned potential's quench, last relaxed in r²SCAN+rVV10 by our DFT code.", "cubic_cell_side_angstrom": 10.284, "positions_angstrom": {"C": [[9.71, 1.94, 4.96], [5.12, 10.02, 5.29], [6.5, 6.29, 8.8], [6.23, 4.87, 0.61], [3.16, 8.95, 10.13], [3.54, 3.72, 9.24], [3.56, 6.23, 7.84], [3.31, 4.6, 0.32], [7.97, 3.37, 2.88], [3.23, 2.26, 8.91], [2.11, 1.5, 1.44], [7.36, 9.01, 8.62], [4.66, 3.19, 2.76], [0.53, 2.86, 5.48], [4.6, 0.08, 2.25], [0.3, 2.74, 10.19], [1.96, 3.68, 3.19], [0.48, 5.57, 0.78], [6.9, 0.85, 2.9], [7.73, 8.59, 5.65], [2.31, 0.58, 4.66], [1.32, 2.65, 0.8], [9.99, 1.29, 3.52], [5.74, 5.93, 9.9], [6.58, 2.4, 5.13], [8.38, 7.49, 6.1], [3.11, 9.18, 8.59], [9.66, 7.41, 6.94], [6.1, 3.72, 7.77], [4.25, 1.41, 9.25], [4.68, 0.66, 6.5], [6.6, 8.76, 1.67], [9.15, 2.02, 7.83], [0.6, 9.89, 6.72], [7.96, 6.13, 8.93], [3.52, 7.55, 1.91], [8.42, 0.78, 0.65], [6.15, 10.24, 1.99], [7.63, 6.26, 3.41], [2.43, 8.12, 2.87], [0.42, 9.99, 9.69], [0.65, 8.28, 6.83], [3.61, 3.33, 6.05], [8.62, 4.93, 8.92], [8.27, 9.92, 5.36], [9.5, 5.76, 1.59], [2.91, 7.49, 0.35], [1.27, 9.78, 5.28], [6.37, 9.76, 8.92], [9.96, 8.57, 9.96], [2.13, 1.78, 7.94], [4.54, 6.48, 2.54], [1.17, 8.6, 2.06], [0.44, 6.01, 4.61], [0.94, 4.62, 7.74], [5.21, 1.91, 0.0], [5.63, 6.44, 5.64], [8.46, 4.59, 6.04], [9.94, 8.59, 2.7], [1.76, 8.36, 5.71]], "Si": [[4.57, 8.91, 1.12], [5.4, 5.85, 7.36], [3.6, 3.85, 4.21], [1.81, 4.33, 1.38], [8.86, 7.79, 8.66], [6.6, 0.68, 0.27], [8.54, 1.64, 2.34], [6.25, 7.44, 2.95], [2.05, 7.09, 4.42], [7.97, 3.68, 7.68], [1.58, 0.02, 8.24], [0.62, 2.83, 7.3], [9.92, 9.82, 4.11], [0.83, 4.27, 4.41], [6.76, 0.58, 4.71], [3.73, 9.84, 3.88], [4.59, 10.24, 8.19], [8.66, 9.07, 1.17], [4.06, 1.76, 1.61], [1.72, 10.02, 0.81], [2.54, 7.85, 7.42], [5.48, 3.61, 9.53], [6.31, 2.61, 3.29], [5.35, 2.59, 6.47], [3.8, 6.17, 9.73], [5.93, 8.29, 5.16], [4.71, 4.77, 1.67], [9.61, 1.29, 9.59], [0.08, 4.56, 9.48], [1.52, 1.75, 3.3], [4.17, 6.05, 4.38], [10.08, 5.6, 6.45], [7.89, 4.98, 1.94], [7.48, 6.02, 5.29], [1.0, 7.35, 0.56], [8.27, 3.19, 4.81], [2.85, 4.51, 7.61], [9.32, 0.74, 6.43], [9.44, 6.74, 3.11], [2.96, 1.57, 6.18]]}}, "density": {"method": "It's an input.", "g_per_cm3": 2.81}, "pressure": {"method": "The static pressure at that density, in r²SCAN+rVV10 by our DFT code.", "known_error": "It was within 1.5 GPa of VASP's in 19 films. It depends on the quench, and isn't a prediction of a deposited film's stress.", "gpa": -5.7}, "thermal_conductivity": {"method": "Calculated by the harmonic theory of Allen and Feldman, in r²SCAN+rVV10 without spin, by our plane-wave PAW DFT code. That relaxed the cell's atoms again at its volume, to 0.003 eV/Å, and found its force constants by perturbation theory, at 500 eV and the k-point (¼, ¼, ¼). They were interpolated to 4×4×4 wavevectors. The long-ranged forces of the Born charges are left out in this cell, where the filled and empty levels at that k-point, which may be a defect's, lie within 0.5 eV, and the levels there are smeared by 0.05 eV. A mode's diffusivity sums its couplings to the others by the heat flux, and we gave that sum's delta function a Gaussian's standard deviation of 1.9 meV, which is four spacings of the lower half of the modes. The modes have Bose–Einstein statistics, and the structure is frozen at every temperature. Anharmonicity, the long free paths of sound waves, any electrons' heat and a film's interfaces are left out.", "known_error": "It failed its check, and can read far too low. For 17 films of silicon nitride, silicon and carbon at room temperature, it gave a median 0.7 of the measured value, and 0.4 to 1.0 for eight in ten. It told them apart no better than one constant does. Hydrogenated silicon came out at a third of the measured value, and a bulk diamond-like carbon at under a tenth. Three carbon films read 0.8 to 1.5 at room temperature, and 0.4 to 0.9 at 100 K.", "cautions": ["Some of these results are doubtful; see the notes after them."], "at_300_k_w_per_m_k": 1.36, "along_x_y_and_z_at_300_k_w_per_m_k": [1.43, 1.36, 1.28], "by_temperature_w_per_m_k": {"100 K": 0.544, "150 K": 0.868, "200 K": 1.1, "250 K": 1.25, "300 K": 1.36, "400 K": 1.49, "500 K": 1.56, "600 K": 1.6}, "notes_on_the_results": {"cautions": ["In this cell, halving or doubling the Gaussian changes the value at 300 K by 16%.", "In this cell, halving or doubling the Gaussian changes the value at 100 K by 33%."]}}, "run_times": ["r²SCAN+rVV10 relaxation, perturbation theory and Allen–Feldman sums in our DFT code (100 atoms): 401 s on 16 vCPUs (AMD EPYC)."]}